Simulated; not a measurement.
{"formula": "Ca3SbP", "space_group": "Pmmn", "property": "refractive index and optical absorption", "method": {"name": "r²SCAN+rVV10 by independent particles, moved to HSE06's gap, without excitons, local fields, phonons or spin–orbit coupling", "program": "dft", "known_error": "In our tests on 54 crystals with direct gaps over 1.2 eV, it missed the refractive index measured below the gap by 3% on average, while Abbe numbers were about a quarter too high, and absorption near the edge was often only half the measured."}, "notes": ["If p, d or f levels of Sb form a band edge, spin–orbit coupling mixes them, which can brighten a weak or forbidden transition, though not one that parity forbids, and can shrink the spread between polarisations.", "The onsets share the error of HSE06's gap. In our tests on 150 semiconductors to which it gave 1 to 4 eV, HSE06 missed the measured gap by 0.3 eV on average, and was up to about 1 eV too narrow in ionic ones.", "The remaining notes are on the crystal's structure and ground state.", "Without spin–orbit coupling, a narrow gap in r²SCAN+rVV10 of a compound of Sb, Te, Hg or Tl can be too wide as well as too narrow."], "caution": "Some of these results are doubtful; see the notes after them.", "structure": {"origin_choice": 2, "cell": {"a": 4.484, "b": 7.081, "c": 8.998}, "sites": [["Ca", "2a", 0.25, 0.25, 0.0741], ["Ca", "4e", 0.25, 0.0103, 0.6591], ["Sb", "2b", 0.25, 0.75, 0.1515], ["P", "2a", 0.25, 0.25, 0.3947]], "relaxed_in": "r²SCAN+rVV10", "starting_structure": "a calculated one from the Alexandria database"}, "values": {"refractive_index_at_long_wavelengths": 2.89, "electronic_permittivity": 8.35, "refractive_index_at_589_nm": 3.83, "refractive_index_at_589_nm_by_polarisation": {"along a": 3.4, "along b": 3.53, "along c": 4.48}, "birefringence_at_long_wavelengths": 0.141, "birefringence_at_589_nm": 1.078, "abbe_number": null, "onset_of_direct_absorption_at_1_per_μm_eV": 1.64, "onset_above_band_gap_eV": 0.35, "onset_of_direct_absorption_at_10_per_μm_eV": 2.17, "direct_absorption_at_589_nm_per_μm": 5.3, "efficiency_of_an_ideal_solar_cell_0.5_μm_thick_by_direct_absorption_percent": 21.4}, "ground_state": {"method": "r²SCAN+rVV10", "program": "dft", "energy_above_hull_meV_per_atom": 0, "magnetic_order": "none"}, "notes_on_the_results": {"notes": ["Every transition is moved up by 0.26 eV, which makes the least direct gap 1.29 eV, as in HSE06. That is also its band gap.", "The transition across r²SCAN+rVV10's least direct gap, at Γ, is forbidden or nearly so: its Kane energy 2|p|²/m is under 0.01 eV. The first transition at that point whose mean Kane energy is 1 eV or more lies 0.32 eV higher.", "Direct absorption that is under 1 per μm, but can still matter in a thick piece, begins at the least direct gap of 1.29 eV.", "Some polarisation reaches 1 per μm at 1.61 eV, and at 2.06 eV all of them do, a spread of 0.45 eV. By axis, it is first reached at 1.61 eV along a, 2.01 eV along b and 2.06 eV along c.", "Up to 8 eV, the mean ε₂, smoothed, has peaks of 14 at 3.4 eV, 9.3 at 4.4 eV and 7.8 at 5.9 eV.", "Light of 589 nm lies above the direct gap, so the index there is the real part of a complex one, which we haven't tested and which can change fast with the wavelength. The mean index rises by 0.3733 from 656 to 486 nm, for an Abbe number of 7.6, which doesn't count, since the crystal absorbs at or near those wavelengths.", "Sunlight (AM1.5G) offers 36.0 mA/cm² above the band gap of 1.29 eV, of which a film 500 nm thick on a mirror, with no reflection at its front, absorbs 23.7. With only the radiative loss of a perfect absorber with that gap, a film's efficiency would be 21.4%.", "Spin–orbit coupling, which is left out, narrows the least direct gap by 0.06 eV, and may move the onsets by as much."]}, "run_times": {"this_property": ["HSE06 single point with band energies (10 atoms, 72 k-points, bands at 5 k-points): 30 s on 16 vCPUs (AMD EPYC).", "r²SCAN+rVV10 single point with independent-particle optics, 2 runs (10 atoms, 60 k-points): 28 s (1 k-point for the optics, 47 empty bands) and 4.8 min (81 empty bands) on 4 vCPUs (AMD EPYC).", "Together these used 29 vCPU-minutes."]}}